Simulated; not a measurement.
{"fragment": "CNHC", "formula": "C2HN", "face": "Ni(111)", "about": "Part of a network of reactions for the thermal atomic layer deposition of Ni on itself. The slab was cut from the crystal at rev-vdW-DF2's lattice (a = 3.497 Å), and is 6.1 Å thick, with its lowest 50% of atoms held. It's a magnet in rev-vdW-DF2, with up to 0.7 μB on an atom, and the learned potentials that proposed its structures take no spin. In rev-vdW-DF2's tests of this slab with Cl, CO and an adatom, a finer k-mesh than the energies' moved an energy of adsorption by up to 0.01 eV (0.8%), a wider cell (where the site was the same) by 0.007 eV (0.4%), and more held layers by 0.01 eV (0.6%), where the percentages are of those energies' mean size. r²SCAN+rVV10 makes the clean slab a stronger magnet than rev-vdW-DF2 does (0.81 μB an atom against 0.65), and can stand apart on it: counted from CH₄ and H₂, it puts a C atom 0.48 eV higher, against at most 0.13 on the pure metals without spin.", "method": "Plane-wave PAW DFT. rev-vdW-DF2 made the structures and vibrations, from starts that learned potentials proposed, and r²SCAN+rVV10, optB88-vdW and RPBE are single points on those structures. optB88-vdW is close kin to rev-vdW-DF2, so their agreement shows little, and RPBE has no dispersion, so it binds large fragments too weakly. A star marks what is adsorbed. Each fragment is alone in its cell on a clean face, where a film that grows is crowded and rough. Energies are electronic, with no zero-point energy unless they say so. The slab is Ni64, with its lowest 32 atoms held, in a cell of 0.85 nm² by 22.5 Å, with a dipole correction. Its k-mesh is 2×2 shifted for structures and 3×3 shifted for energies, which are extrapolated from a Gaussian smearing of 0.2 eV. Each energy had a search for lower electronic states. rev-vdW-DF2's also tested for a magnet, and the other methods have spin only where it found one. Free molecules and solids were relaxed in rev-vdW-DF2 too, in cells and meshes of their own, and each method has one cutoff for them and the slab. Atoms count as bonded within 1.22 times the sum of their covalent radii plus 0.1 Å, and hollows of different stacking aren't told apart. Wavenumbers are with the slab held still, so by the reduced mass the stretch of a bond to one of its atoms is too low, by up to about half where that atom is much the lighter.", "search": "The learned potential PET-MAD relaxed 112 starts, which were made by docking it at random sites. It then tried 64 changes to the lowest. Another learned potential relaxed 144 more starts. DFT relaxed 4 of the proposed structures.", "known_errors": ["Against 9 binding energies of H, O and small molecules on Ru, Rh and Ir, derived from measurements, the mean absolute error was 0.33 eV (29% of the mean size) in rev-vdW-DF2, 0.49 (43%) in r²SCAN+rVV10, 0.33 (29%) in optB88-vdW and 0.29 (25%) in RPBE. In rev-vdW-DF2, all of them were too strong. RPBE's error is mostly that of NH₃ and two alkanes, which it binds too weakly or not at all. In rev-vdW-DF2, 7 differences between them of over 0.2 eV (0.61 on average) were 25% off, and 100% had the right sign. So rev-vdW-DF2 missed our pass mark (0.2 eV and 25%, with differences under 50% off and 85% right in sign). Trends between faces are barely tested. No measured case had a halogen, a precursor or a large ligand, or was on Mo or a compound.", "A random 75 early fragments were searched again, about three times as hard and from another seed. In rev-vdW-DF2 that found a state over 0.1 eV lower (3% of a mean formation energy) in 6 of them, by at most 0.8 eV. The larger ones among them had had about 50 to 65 starts on PET-MAD, where later ones have 112."], "first_starts_that_became_something_else_on_PET-MAD": {"cyclo[CCNH]*": 8, "CCNH*": 1}, "formation_energy_eV": {"reaction": "2 CH4(g) + NH3(g) → CNHC* + 5 H2(g)", "rev-vdW-DF2": 4.14, "r²SCAN+rVV10": 4.72, "optB88-vdW": 4.22, "RPBE": 5.3, "range": "1.16 eV, 25% of their mean size (0.58 eV without RPBE)", "signs": "agree"}, "in_rev-vdW-DF2": {"bonded": "C to 3 Ni (×2); N to 1 Ni", "bonds_to_the_slab_Å": {"C1–Ni(s)": [1.83, 1.86, 1.94], "N2–Ni(s)": [2.19], "C4–Ni(s)": [1.83, 1.85, 1.95]}, "own_bonds_Å": {"C1–N2": 1.41, "N2–H3": 1.03, "N2–C4": 1.41}, "bader_charge_e": -0.71, "bader_charges_e": {"C1": -0.05, "N2": -1.03, "H3": 0.42, "C4": -0.05}, "work_function_eV": {"clean": 5.33, "with_it": 4.73}, "d_band_centre_of_the_bonded_atoms_when_clean_eV": -1.46, "moment_of_the_cell_μB": {"clean": 41.45, "with_it": 38.84}, "largest_move_of_a_slab_atom_Å": 0.21, "wavenumbers_cm-1": "158 283 376 418 458 480 543 653 899 1099 1269 3341", "poses_and_their_eV_above_it_on_the_structures_mesh": [["C to 3 Ni (×2); N to 1 Ni", 0.0], ["C to 3 Ni (×2); N to 1 Ni", 0.03], ["C to 3 Ni (×2); N to 1 Ni", 0.05], ["C to 3 Ni (×2)", 0.19]], "structure_Å": "C1 0.00 0.00 1.24; N2 1.15 0.23 2.03; H3 1.15 0.90 2.81; C4 2.30 0.00 1.24; Ni(s) -0.11 -1.39 0.06; Ni(s) -1.33 0.78 0.21; Ni(s) 1.15 0.88 -0.06; Ni(s) 3.62 0.78 0.20; Ni(s) 2.40 -1.40 0.06"}, "run_times": ["a search for a fragment's poses with the learned potential PET-MAD (68 atoms): 303 s on 16 vCPUs (Intel Xeon).", "relaxations with a learned potential, and not DFT (68 atoms): 19 s on one shared H100.", "rev-vdW-DF2 relaxation of a slab, 5 runs (64 to 68 atoms): 78 to 311 s each on 16 vCPUs (AMD EPYC, Intel Xeon).", "rev-vdW-DF2 single point on a slab, with a search for lower electronic states, 3 runs (64 to 68 atoms): 145 to 181 s each on 16 vCPUs (AMD EPYC, Intel Xeon).", "r²SCAN+rVV10 single point on a slab, with a search for lower electronic states, 2 runs (64 to 68 atoms): 550 to 695 s each on 16 vCPUs (AMD EPYC, Intel Xeon).", "optB88-vdW single point on a slab, with a search for lower electronic states, 2 runs (64 to 68 atoms): 158 to 426 s each on 16 vCPUs (AMD EPYC, Intel Xeon).", "RPBE single point on a slab, with a search for lower electronic states, 2 runs (64 to 68 atoms): 217 to 316 s each on 16 vCPUs (AMD EPYC, Intel Xeon).", "rev-vdW-DF2 force constants of an adsorbate by finite differences in the DFT code (68 atoms): 672 s on 16 vCPUs (Intel Xeon)."]}